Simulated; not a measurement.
{"material": "amorphous SiO₂/largely crystalline HfO₂ with an oxide layer of 75% W and 25% Rb", "family": "dipole layers between amorphous silica and largely crystalline hafnia", "design": {"dopant": "W", "codopant": "Rb", "share": 25}, "added_cations_1e14_per_cm2": {"Rb": 1.81, "W": 5.44}, "method": "Learned potentials made this structure. NEP89 quenched the two films, and PET-MAD relaxed them, and then, with every mass set to 25 u, melted the middle of the stack at 5000 K, held it at 3200 K for 4.5 ps, cooled it to 1400 K in 9 ps and then to 100 K, and relaxed it. r²SCAN at 500 eV (PAW, Γ point, dipole correction) then relaxed it for up to 12 steps, towards 0.12 eV/Å. Atoms tagged 0 stayed where the potentials put them, and those tagged 2 moved as one body. The undoped stacks' and crystalline oxides' values were calculated beforehand in the DFT code, with the same PAW files. A threshold shift is the vacuum step of a blank, which is the same stack with a layer of HfO₂, less this stack's.", "check_against_measurements": "This method missed its check: for six elements, differences between mean shifts were 0.32 V off, where 0.25 was allowed and predicting no change gives 0.44. That supports a large change's direction, and not its size. The other quantities are unchecked. No measured shift was compared for Rb. No measured shift was compared for W.", "limits": "There is no silicon channel, gate metal or fixed charge, and the layer was put at the interface by hand. The potentials have no explicit long-range electrostatics. PET-MAD's energies favour large dipoles more than r²SCAN's do, so it probably exaggerates differences between layers. The slab's free faces can set its gap. The melt's height is fixed by an assumed volume for each oxide, which the added thickness mostly repeats.", "note": "This is one small glass. Its step scatters from glass to glass by 0.6 to 1.2 V, depending on the layer, so only the mean of many is a prediction. A state's shares are as the DFT code divides it among the atoms, and another division would give other shares.", "zero_of_the_shifts": "The blank only adds HfO₂ to HfO₂, which should shift nothing, yet its vacuum step lies 0.26 ± 0.05 V from that of the stack with no layer, for an unknown cause. So the zero of these shifts is unsure by about that much, and those from the blank were mostly more negative than the measured ones.", "threshold_shift_of_all_cells_V": {"mean": -0.943, "standard_error": 0.091, "cells": 125, "mean_from_the_stack_with_no_layer": -0.665}, "r2SCAN": {"vacuum_step_hafnia_less_silica_eV": -1.907, "slab_gap_eV": 1.813, "highest_filled_state_shares": {"O": 0.93, "Si": 0.06, "Hf": 0.0, "W": 0.0, "Rb": 0.01}, "lowest_empty_state_shares": {"O": 0.4, "Si": 0.0, "Hf": 0.03, "W": 0.57, "Rb": 0.0}, "threshold_shift_V": 0.909, "largest_force_left_eV_per_angstrom": 0.117, "dopants": {"Rb": {"effective_coordination_number": 6.35, "oxygen_bond_angstrom": 2.962, "share_of_its_oxygens_on_Si": 0.36, "share_of_its_oxygens_on_Hf": 0.07}, "W": {"effective_coordination_number": 3.94, "oxygen_bond_angstrom": 1.81, "share_of_its_oxygens_on_Si": 0.05, "share_of_its_oxygens_on_Hf": 0.33}}, "Si_O_Si_bridges": 47, "oxygens_on_one_Si": 2, "O_O_bonds": 0}, "structure_from_the_learned_potentials": {"cell_angstrom": [10.5, 10.5, 31.0], "elements": "O O Si Si Si Si O Si O O O Si O O O O O O O O Si Si Si Si O O O O O O O Si O O O O O O Si O Si O O O Si Si Si Si O O Si Si Si O O O Si O O O O O O Si Si Si O O O O O O Hf O O O Hf O Hf O O Hf Hf O Hf O O O O Hf O Hf Hf O O O O O O O O O O O O O O O O Hf O O Hf Hf O Hf O O O O Hf Hf Hf O Hf Hf Hf Hf O O O O O O Hf O O O O Hf Hf O O Hf O O O O O W O O O O O W O Rb W Rb W O O O W W O O O O O", "tags": "010000111110011101010010010000100010011011011011111011111011000100110000112111222221222122211122112221212111111212222112121212211211222112112121111111111111111111111111111", "positions_angstrom": [[1.488, 1.186, 7.195], [3.648, 1.488, 10.086], [5.208, 3.607, 6.539], [2.001, 6.512, 8.76], [0.108, 1.765, 7.889], [2.524, 10.424, 6.969], [0.289, 3.683, 11.325], [8.063, 1.024, 12.199], [3.374, 3.258, 11.967], [4.018, 0.557, 12.492], [6.955, 2.193, 12.186], [10.142, 4.735, 8.189], [2.964, 9.984, 8.488], [9.751, 8.761, 10.521], [4.774, 9.62, 10.449], [7.167, 8.607, 15.446], [0.076, 7.246, 5.395], [8.8, 8.093, 12.832], [6.92, 10.474, 6.407], [6.082, 9.231, 12.787], [5.449, 0.636, 6.741], [6.545, 5.991, 6.68], [4.129, 4.692, 11.791], [3.738, 6.014, 6.404], [5.057, 3.62, 8.155], [6.659, 3.849, 10.161], [7.717, 6.801, 5.925], [5.443, 2.107, 6.062], [2.614, 6.814, 5.571], [1.752, 9.341, 6.037], [2.301, 7.178, 10.192], [5.653, 4.68, 9.218], [9.348, 0.839, 7.38], [1.266, 7.563, 7.764], [7.248, 8.008, 10.769], [9.539, 5.99, 7.369], [3.376, 6.123, 7.989], [3.528, 8.427, 12.347], [9.555, 4.702, 11.034], [9.103, 8.836, 6.51], [4.639, 9.588, 12.068], [0.195, 1.711, 9.516], [10.342, 3.314, 7.409], [9.57, 1.52, 11.986], [6.857, 3.752, 11.762], [9.23, 7.217, 6.324], [3.198, 1.695, 11.629], [7.143, 7.87, 12.419], [4.472, 5.142, 10.252], [9.176, 4.485, 9.467], [0.299, 2.072, 11.111], [4.172, 0.146, 9.366], [2.505, 7.282, 11.796], [8.319, 4.398, 12.044], [9.983, 6.222, 11.265], [1.053, 7.816, 12.398], [10.018, 7.747, 11.789], [7.96, 9.428, 8.604], [1.615, 1.386, 11.747], [7.778, 0.035, 10.968], [6.523, 4.466, 6.113], [3.907, 4.44, 5.976], [3.986, 0.092, 6.222], [8.192, 9.187, 10.17], [1.427, 7.761, 6.147], [8.323, 10.082, 7.178], [4.377, 6.894, 16.112], [3.115, 5.859, 12.331], [5.176, 6.732, 6.214], [1.083, 5.178, 8.8], [6.45, 5.825, 8.331], [5.37, 0.556, 8.361], [7.371, 1.73, 21.432], [2.071, 2.097, 17.661], [7.463, 4.292, 23.782], [2.202, 0.481, 22.006], [5.94, 9.517, 19.938], [7.517, 5.501, 19.988], [7.464, 8.073, 25.161], [0.469, 6.826, 23.58], [3.964, 4.298, 23.792], [5.714, 5.409, 24.066], [3.962, 8.076, 25.167], [7.615, 0.381, 19.965], [5.714, 0.165, 24.074], [0.464, 4.297, 23.792], [9.214, 1.527, 25.554], [0.557, 3.311, 19.905], [2.213, 1.532, 25.561], [3.964, 2.828, 25.185], [5.714, 1.529, 25.552], [0.494, 7.119, 21.544], [7.521, 7.017, 21.434], [2.216, 2.997, 21.713], [2.214, 9.224, 25.598], [2.214, 3.977, 25.605], [9.887, 4.85, 17.917], [0.906, 6.295, 15.892], [9.21, 3.972, 25.603], [0.467, 9.551, 23.782], [3.956, 1.579, 23.598], [2.197, 8.246, 21.898], [2.212, 6.782, 25.545], [3.18, 0.91, 19.788], [7.462, 1.574, 23.596], [6.873, 2.944, 19.143], [0.529, 5.875, 19.953], [5.688, 5.709, 21.869], [7.948, 0.391, 13.704], [5.619, 4.591, 20.098], [0.393, 0.506, 20.05], [3.952, 6.827, 23.581], [9.258, 9.648, 20.403], [0.466, 8.074, 25.166], [5.716, 9.22, 25.593], [2.214, 0.17, 24.079], [7.464, 9.547, 23.775], [0.481, 8.551, 20.064], [9.213, 8.219, 21.854], [3.962, 9.551, 23.782], [2.084, 9.709, 20.465], [0.464, 2.827, 25.186], [3.962, 1.943, 21.47], [9.215, 6.777, 25.534], [0.407, 1.911, 21.442], [9.214, 5.408, 24.066], [2.213, 5.414, 24.07], [4.001, 7.278, 21.54], [3.954, 3.36, 19.872], [5.717, 3.974, 25.604], [8.996, 2.966, 21.246], [5.788, 3.02, 21.546], [5.712, 6.78, 25.532], [0.466, 1.579, 23.599], [7.464, 2.825, 25.182], [2.216, 5.706, 21.92], [5.594, 0.451, 21.715], [9.212, 9.218, 25.591], [9.303, 5.662, 21.858], [9.369, 4.603, 20.04], [9.215, 0.164, 24.075], [9.57, 2.208, 17.907], [7.462, 6.821, 23.578], [2.252, 4.499, 20.222], [3.917, 8.923, 20.209], [7.172, 3.414, 16.435], [7.68, 8.384, 19.864], [6.562, 6.629, 13.101], [3.924, 5.992, 19.964], [6.794, 10.225, 15.036], [3.148, 10.179, 17.275], [5.391, 0.608, 18.61], [4.808, 2.365, 17.001], [5.421, 8.121, 18.357], [5.359, 5.265, 18.085], [6.588, 2.209, 17.487], [5.557, 4.361, 12.503], [2.398, 8.658, 15.032], [0.457, 3.204, 17.489], [8.023, 5.915, 15.272], [4.374, 6.778, 17.822], [7.274, 0.69, 16.59], [5.083, 10.441, 15.027], [0.413, 3.321, 15.792], [0.798, 6.345, 17.611], [3.616, 1.155, 17.997], [1.869, 4.626, 18.113], [10.102, 7.575, 17.863], [5.848, 8.206, 21.591], [9.195, 0.483, 21.985], [2.495, 7.192, 18.045]]}, "structure_after_r2SCAN": {"cell_angstrom": [10.5, 10.5, 31.0], "elements": "O O Si Si Si Si O Si O O O Si O O O O O O O O Si Si Si Si O O O O O O O Si O O O O O O Si O Si O O O Si Si Si Si O O Si Si Si O O O Si O O O O O O Si Si Si O O O O O O Hf O O O Hf O Hf O O Hf Hf O Hf O O O O Hf O Hf Hf O O O O O O O O O O O O O O O O Hf O O Hf Hf O Hf O O O O Hf Hf Hf O Hf Hf Hf Hf O O O O O O Hf O O O O Hf Hf O O Hf O O O O O W O O O O O W O Rb W Rb W O O O W W O O O O O", "tags": "010000111110011101010010010000100010011011011011111011111011000100110000112111222221222122211122112221212111111212222112121212211211222112112121111111111111111111111111111", "positions_angstrom": [[1.488, 1.186, 7.195], [3.652, 1.492, 10.082], [5.208, 3.607, 6.539], [2.001, 6.512, 8.76], [0.108, 1.765, 7.889], [2.524, 10.424, 6.969], [0.26, 3.661, 11.336], [8.055, 1.013, 12.219], [3.348, 3.267, 11.953], [4.004, 0.569, 12.488], [6.958, 2.188, 12.169], [10.142, 4.735, 8.189], [2.964, 9.984, 8.488], [9.739, 8.748, 10.522], [4.763, 9.619, 10.455], [7.09, 8.609, 15.468], [0.076, 7.246, 5.395], [8.761, 8.06, 12.813], [6.92, 10.474, 6.407], [6.064, 9.245, 12.786], [5.449, 0.636, 6.741], [6.545, 5.991, 6.68], [4.123, 4.694, 11.792], [3.738, 6.014, 6.404], [5.057, 3.62, 8.155], [6.658, 3.844, 10.157], [7.717, 6.801, 5.925], [5.443, 2.107, 6.062], [2.614, 6.814, 5.571], [1.752, 9.341, 6.037], [2.294, 7.184, 10.191], [5.653, 4.68, 9.218], [9.348, 0.839, 7.38], [1.266, 7.563, 7.764], [7.225, 8.018, 10.742], [9.539, 5.99, 7.369], [3.376, 6.123, 7.989], [3.495, 8.441, 12.348], [9.539, 4.688, 11.032], [9.103, 8.836, 6.51], [4.61, 9.595, 12.07], [0.17, 1.701, 9.521], [10.342, 3.314, 7.409], [9.577, 1.481, 12.023], [6.843, 3.745, 11.755], [9.23, 7.217, 6.324], [3.19, 1.705, 11.616], [7.106, 7.87, 12.383], [4.476, 5.142, 10.256], [9.169, 4.483, 9.464], [0.279, 2.053, 11.114], [4.172, 0.146, 9.366], [2.492, 7.279, 11.796], [8.3, 4.401, 12.042], [9.975, 6.205, 11.258], [1.029, 7.801, 12.391], [9.995, 7.726, 11.78], [7.96, 9.428, 8.604], [1.61, 1.38, 11.735], [7.779, 0.028, 10.981], [6.523, 4.466, 6.113], [3.907, 4.44, 5.976], [3.986, 0.092, 6.222], [8.188, 9.192, 10.166], [1.427, 7.761, 6.147], [8.323, 10.082, 7.178], [4.012, 7.06, 15.915], [3.104, 5.861, 12.329], [5.176, 6.732, 6.214], [1.083, 5.178, 8.8], [6.45, 5.825, 8.331], [5.37, 0.556, 8.361], [6.957, 1.925, 21.217], [1.663, 2.247, 17.426], [7.048, 4.507, 23.582], [1.793, 0.682, 21.804], [5.541, 9.673, 19.734], [7.114, 5.668, 19.792], [7.048, 8.288, 24.96], [0.053, 7.041, 23.379], [3.548, 4.513, 23.591], [5.299, 5.624, 23.865], [3.546, 8.291, 24.966], [7.207, 0.544, 19.773], [5.298, 0.379, 23.873], [0.048, 4.512, 23.591], [8.798, 1.742, 25.353], [0.153, 3.493, 19.709], [1.797, 1.747, 25.361], [3.548, 3.043, 24.984], [5.298, 1.744, 25.351], [0.092, 7.307, 21.339], [7.115, 7.2, 21.23], [1.817, 3.196, 21.504], [1.798, 9.439, 25.397], [1.798, 4.191, 25.404], [9.499, 5.022, 17.725], [0.506, 6.43, 15.697], [8.794, 4.187, 25.402], [0.051, 9.766, 23.581], [3.54, 1.794, 23.398], [1.788, 8.444, 21.705], [1.796, 6.997, 25.344], [2.762, 1.101, 19.581], [7.046, 1.789, 23.396], [6.487, 3.076, 18.991], [0.13, 6.058, 19.744], [5.271, 5.908, 21.662], [7.877, 0.394, 13.725], [5.219, 4.766, 19.895], [-0.014, 0.695, 19.862], [3.536, 7.042, 23.38], [8.852, 9.825, 20.214], [0.05, 8.289, 24.966], [5.3, 9.435, 25.392], [1.798, 0.385, 23.878], [7.048, 9.762, 23.574], [0.078, 8.733, 19.867], [8.804, 8.411, 21.664], [3.546, 9.766, 23.581], [1.679, 9.894, 20.274], [0.048, 3.042, 24.985], [3.558, 2.132, 21.268], [8.799, 6.992, 25.333], [-0.001, 2.099, 21.241], [8.798, 5.623, 23.865], [1.798, 5.629, 23.87], [3.59, 7.466, 21.333], [3.554, 3.534, 19.653], [5.301, 4.189, 25.403], [8.588, 3.157, 21.048], [5.374, 3.22, 21.358], [5.296, 6.995, 25.331], [0.05, 1.794, 23.398], [7.048, 3.04, 24.981], [1.81, 5.908, 21.713], [5.18, 0.656, 21.524], [8.797, 9.432, 25.391], [8.902, 5.856, 21.652], [8.964, 4.784, 19.839], [8.8, 0.379, 23.874], [9.169, 2.39, 17.754], [7.046, 7.036, 23.377], [1.852, 4.68, 20.016], [3.508, 9.106, 20.014], [6.843, 3.46, 16.287], [7.288, 8.544, 19.664], [6.476, 6.629, 13.013], [3.518, 6.174, 19.752], [6.636, 10.182, 14.977], [2.824, 10.358, 17.079], [4.99, 0.79, 18.468], [4.471, 2.464, 16.792], [5.034, 8.28, 18.173], [4.959, 5.418, 17.888], [6.246, 2.276, 17.348], [5.54, 4.327, 12.509], [2.062, 8.893, 14.875], [0.056, 3.36, 17.296], [7.949, 5.844, 15.119], [3.991, 6.939, 17.619], [6.985, 0.747, 16.524], [4.916, 10.305, 14.964], [-0.036, 3.479, 15.599], [0.408, 6.515, 17.414], [3.233, 1.35, 17.798], [1.464, 4.781, 17.916], [9.728, 7.757, 17.651], [5.445, 8.397, 21.393], [8.782, 0.682, 21.783], [2.109, 7.351, 17.825]]}, "run_times": ["melt and quench of 2 cells with the learned potential PET-MAD, 64 runs (171 atoms): 2,789 to 5,677 s each on 4 vCPUs (AMD EPYC, Intel Xeon).", "r²SCAN relaxation, 128 runs (171 atoms): 146 to 1,477 s each on 16 vCPUs (AMD EPYC, Intel Xeon).", "HSE06 single point, 4 runs (171 atoms): 483 to 1,180 s each on 16 vCPUs (AMD EPYC, Intel Xeon)."]}